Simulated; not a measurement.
{"series": "P in place of Al at the grain boundaries of CoAl (CsCl type)", "what_changes": "the boundary", "about": "These values are gathered from the members' own records, and the series may have further members that aren't given here. A pair of members is compared in the methods that have both. The methods disagree on it if two put it in opposite orders, each by more than any stated margin, and it's otherwise too close to tell if one is within that margin. Signs are counted likewise. A percentage is null where the mean size is within the margin. Agreement between methods doesn't show that they're right.", "quantities": [{"quantity": "segregation energy, in eV: the guest's lowest form at the boundary less its lowest in the bulk, so negative where it's bound", "methods_and_checks": ["A guest is kept to its named sort of site, in the bulk too, though it may prefer another. In our tests on 6 cases in conducting compounds, twice the area moved the lowest segregation energy by 0.03 eV on average (3% of the mean size, and at most 0.05 eV), and the change in the work of separation by 0.02 eV on average (2% of the mean size, and at most 0.03 eV). Harder searches on other potentials found a form over 0.05 eV lower, in the bulk or at the boundary, in 1 of 20 random cases, and on the faces in 1 of 20. The wider cells were of NiAl, RuAl and TiN, the searches were in those, ZrN and TaN, and neither had a silicide or an antisite. Too few measurements could be compared to pass or fail our segregation energies in conducting compounds. Against the only one, a loosely measured free energy in NiAl, r²SCAN bound the guest too strongly, by 438% of the measured size."], "members": [{"member": "Σ3 (112)[1-10] symmetric tilt boundary"}, {"member": "Σ5 (310)[001] symmetric tilt boundary"}]}, {"quantity": "change in the ideal work of separation, in eV for each guest, when the boundary is parted into two free faces, with the guest in its lowest form on or just under either face", "methods_and_checks": ["A guest is kept to its named sort of site, in the bulk too, though it may prefer another. In our tests on 6 cases in conducting compounds, twice the area moved the lowest segregation energy by 0.03 eV on average (3% of the mean size, and at most 0.05 eV), and the change in the work of separation by 0.02 eV on average (2% of the mean size, and at most 0.03 eV). Harder searches on other potentials found a form over 0.05 eV lower, in the bulk or at the boundary, in 1 of 20 random cases, and on the faces in 1 of 20. The wider cells were of NiAl, RuAl and TiN, the searches were in those, ZrN and TaN, and neither had a silicide or an antisite. Too few measurements could be compared to pass or fail our changes to cohesion in conducting compounds. r²SCAN had the right sign for 0 of 2 guests that mechanical tests find to strengthen NiAl's boundaries, or for 2 of 2 with the guest left where the cut finds it. No other compound was checked."], "members": [{"member": "Σ3 (112)[1-10] symmetric tilt boundary"}, {"member": "Σ5 (310)[001] symmetric tilt boundary"}]}]}